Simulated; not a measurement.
{"formula": "LaNiSb", "space_group": "P6_3/mmc", "property": "electron–phonon coupling and superconductivity", "method": {"name": "An attempt at harmonic phonons and their coupling to the electrons by linear response in r²SCAN, without spin–orbit coupling", "program": "dft", "known_error": "In our tests, several metals that have been made had an imaginary phonon in PBEsol, and of the 48 that didn't, three had one in r²SCAN."}, "structure": {"cell": {"a": 4.396, "c": 8.54}, "sites": [["La", "2a", 0, 0, 0], ["Ni", "2c", "1/3", "2/3", 0.25], ["Sb", "2d", "1/3", "2/3", 0.75]], "relaxed_in": "r²SCAN", "starting_structure": "a calculated one from the Materials Project"}, "values": {"electron_phonon_coupling_lambda": null, "superconducting_temperature_K": null}, "ground_state": {"method": "r²SCAN", "program": "dft", "energy_above_hull_meV_per_atom": 55, "magnetic_order": "none"}, "notes_on_the_results": {"notes": ["No value is given. In r²SCAN it has an imaginary harmonic phonon, of 2.7i meV at Γ. The crystal may distort, or be held by its atoms' own motion, or the functional may be wrong. A mode this small can also come from too few k-points. In that phonon, Ni has 90% of the atoms' mean square displacement. That displacement is 100% along c. Of the mean square motion between Ni and its nearest neighbours (Sb), nearly all is across the bonds."]}, "run_times": {"this_property": ["r²SCAN single point, 2 runs (6 atoms): 12 s (81 k-points) and 13 s (726 k-points) on 4 vCPUs (Intel Xeon).", "r²SCAN relaxation (6 atoms, 405 k-points, 3 steps): 11 s on 4 vCPUs (Intel Xeon).", "r²SCAN DFPT electron–phonon coupling with its ground state, Boltzmann resistivity and Eliashberg equations, stopped early after an imaginary phonon (6 atoms, 486 k-points, 18-point q-mesh): 76 s on 60 vCPUs (Intel Xeon).", "Together these used 78 vCPU-minutes."]}}